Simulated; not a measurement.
{"formula": "Pt2GeSi", "space_group": "P2_1/m", "property": "electric field gradients and quadrupole couplings", "method": {"name": "r²SCAN", "program": "dft", "known_error": "These runs use's own PAW data, which differ from the ground state's."}, "notes": ["The gradients are for atoms at rest. Vzz is the tensor's principal value of largest size. A coupling is the size of eQVzz/h, for the isotope's tabulated quadrupole moment Q (Stone, IAEA, INDC(NDS)-0833, 2021). A site's number counts its element's sites in the structure's order.", "Spin–orbit coupling is left out, which can move the gradients at and beside Pt. In our tests it moved some heavy elements' by next to nothing, and Bi's in Bi₂Se₃ by over half."], "caution": "Some of these results are doubtful; see the notes after them.", "structure": {"cell": {"a": 5.687, "b": 3.652, "c": 6.077, "beta": 90.27}, "sites": [["Pt", "2e", -0.0016, 0.25, 0.1828], ["Pt", "2e", 0.4926, 0.25, 0.2914], ["Ge", "2e", 0.1843, 0.25, 0.586], ["Si", "2e", 0.6842, 0.25, 0.9186]], "relaxed_in": "r²SCAN", "starting_structure": "a calculated one from the Open Quantum Materials Database"}, "values": {"sites": {"Pt1": {"Vzz_1e21_V_per_m2": -4.66, "asymmetry": 0.92, "Vzz_axis": "at 42° to its shortest bond (to Si)"}, "Pt2": {"Vzz_1e21_V_per_m2": 6.68, "asymmetry": 0.91, "Vzz_axis": "along b"}, "Ge": {"Vzz_1e21_V_per_m2": -7.28, "asymmetry": 0.99, "isotope": "73Ge", "quadrupole_coupling_size_MHz": 34.5, "highest_NQR_line_MHz": 5.26}, "Si": {"Vzz_1e21_V_per_m2": -3.18, "asymmetry": 0.78}}}, "ground_state": {"method": "r²SCAN", "program": "dft", "energy_above_hull_meV_per_atom": 9, "magnetic_order": "none"}, "notes_on_the_results": {"notes": ["By Löwdin's projections in the DFT code, Pt1's d orbitals hold 8.95 electrons, and dxy + dx²−y² − (dxz + dyz)/2 − dz² is +0.04, with z along the axis of Vzz; Pt2's d orbitals hold 8.96 electrons, and dxy + dx²−y² − (dxz + dyz)/2 − dz² is −0.01, with z along the axis of Vzz. These counts move charge from anions to cations, so they compare only between sites with like neighbours, and to about 0.03 electron. A positive imbalance makes Vzz more positive, but uneven p orbitals, which aren't counted, often outweigh it.", "The gradient at Pt1 and Pt2 is what is left of large parts that cancel.", "At Ge and Si, a coarser mesh of k-points may change the gradient by up to a quarter, or by 0.04 × 10²¹ V/m² where it is small.", "We haven't compared a gradient at Pt1 and Pt2 with measurement, so the known error doesn't cover it.", "Where the asymmetry is near 1, Vzz's sign and axis say little."]}, "run_times": {"this_property": ["r²SCAN single point with electric field gradients (8 atoms, 3,168 k-points): 42 s on 16 vCPUs (Intel Xeon).", "r²SCAN single point with electric field gradients on a coarser k-mesh as a check (8 atoms, 1,456 k-points): 75 s on 4 vCPUs (Intel Xeon).", "r²SCAN single point (8 atoms, 672 k-points): 12 s on 16 vCPUs (AMD EPYC).", "Together these used 19 vCPU-minutes."]}}